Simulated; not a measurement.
{"formula": "C12H11Br2CuN3", "space_group": "P2_1", "property": "effective masses", "method": {"name": "r²SCAN+rVV10 without spin–orbit coupling or phonons, as the bare bands' conductivity masses, averaged over each edge's carriers at 300 K", "program": "The DFT code and BoltzTraP2 26.3.1", "known_error": "We have no test on magnets or on bands as narrow as its electrons' and holes', whose masses depend strongly on the functional, and whose real carriers often hop as small polarons."}, "notes": ["A carrier's mass is the harmonic mean over directions.", "The distance to the next band is the least at one k-point, among the states within 0.1 eV of the edge.", "A density-of-states mass is that of one band with both spins which would hold as many carriers.", "The moments are held in their order, which a real crystal may have lost at 300 K. Another order, even of nearly the same energy, can halve or double a heavy mass.", "Values are capped at 50 mₑ. A heavier mass is only rough, and the interpolation's noise can make it far too light.", "Coordinates of k are in the reciprocal axes of the conventional cell.", "The remaining notes are on the crystal's structure and ground state.", "r²SCAN binds monovalent Cu in halides too weakly against divalent Cu and the metal, by 0.3 to 0.5 eV for each Cu atom in our tests against measurement. So it makes the real CuCl, CuBr and CuI unstable, and halides with less Cu too stable.", "Without a U, the gap in r²SCAN+rVV10 of a compound with moments on an open d shell can be several times too narrow.", "r²SCAN+rVV10 can choose the wrong magnetic order, or give one to a crystal that really has none."], "caution": "Some of these results are doubtful; see the notes after them.", "structure": {"cell": {"a": 8.812, "b": 6.471, "c": 11.109, "beta": 90.22}, "sites": [["Cu", "2a", 0.1254, -0.0047, 0.4403], ["C", "2a", 0.0234, 0.6361, 0.9207], ["C", "2a", 0.0652, 0.1174, 0.1829], ["C", "2a", 0.1314, 0.4472, 0.7209], ["C", "2a", 0.1708, 0.562, 0.9226], ["C", "2a", 0.223, 0.2026, 0.1827], ["C", "2a", 0.2251, 0.4633, 0.8208], ["C", "2a", 0.2461, 0.9686, 0.7028], ["C", "2a", 0.343, 0.054, 0.2309], ["C", "2a", 0.3903, 0.9981, 0.7533], ["C", "2a", 0.4056, 0.0345, 0.5565], ["C", "2a", 0.4382, 0.0545, 0.4323], ["C", "2a", 0.4933, 0.0419, 0.6616], ["N", "2a", 0.0099, 0.0252, 0.2827], ["N", "2a", 0.2566, 0.9916, 0.5831], ["N", "2a", 0.3254, 0.0308, 0.3587], ["H", "2a", 0.0251, 0.2098, 0.0008], ["H", "2a", 0.1396, 0.9379, 0.7469], ["H", "2a", 0.1695, 0.3711, 0.6398], ["H", "2a", 0.2259, 0.3434, 0.2374], ["H", "2a", 0.2415, 0.5795, 1.002], ["H", "2a", 0.2518, 0.2447, 0.0906], ["H", "2a", 0.3376, 0.3967, 0.8176], ["H", "2a", 0.3305, 0.9025, 0.1871], ["H", "2a", 0.3866, 0.5732, 0.3321], ["H", "2a", 0.4559, 0.1146, 0.2096], ["H", "2a", 0.4473, 0.5881, 0.5993], ["Br", "2a", 0.0997, 0.5606, 0.4327], ["Br", "2a", 0.4339, 0.9902, 0.9197]], "relaxed_in": "r²SCAN+rVV10", "starting_structure": "a measured one from the Crystallography Open Database"}, "values": {"electron_mass_mₑ": 16, "electron_masses_by_direction_mₑ": {"at 2° from a": 7.0, "at 2° from the normal to the ab plane": 26, "along b": "over 50"}, "electron_density_of_states_mass_mₑ": 10, "effective_density_of_conduction_states_at_300_K_per_cm3": 8.2e+20, "conduction_bottom_at": "zone-boundary point k = (0.5, 0, −0.5)", "distance_to_the_next_conduction_band_of_its_spin_eV": 0.0, "distance_to_the_conduction_bottom_of_the_other_spin_eV": 1.15, "hole_mass_mₑ": 3.8, "hole_masses_by_direction_mₑ": {"at 2° from the normal to the ab plane": 1.9, "along b": 4.5, "at 2° from a": 28}, "hole_density_of_states_mass_mₑ": 3.1, "effective_density_of_valence_states_at_300_K_per_cm3": 1.4e+20, "valence_top_at": "Γ", "distance_to_the_next_valence_band_of_its_spin_eV": 0.03, "distance_to_the_valence_top_of_the_other_spin_eV": 0.02}, "ground_state": {"method": "r²SCAN+rVV10", "program": "dft", "energy_above_hull_meV_per_atom": 281, "magnetic_order": "ferromagnetic", "kind_of_order_is_decided_in_this_method": false}, "notes_on_the_results": {"notes": ["Electrons, whose edge lies at the zone-boundary point k = (0.5, 0, −0.5): 7.00 mₑ at 2° from a, 25.6 at 2° from the normal to the ab plane and 410 along b, with a harmonic mean of 16.3. Their density-of-states mass, that of one band with both spins which would hold as many carriers as all their valleys do, is 10.2 mₑ. At the edge's own wavevector, the next band of its spin lies 0.01 eV higher. Among the states within 0.1 eV of the edge, that vertical distance falls to zero. The other spin's edge lies about 1.15 eV higher.", "The gap of these bands, 1.39 eV, is well under HSE06's, 2.71, but HSE06 can overstate the gaps of such compounds, so either may be the nearer.", "The remaining notes are on the crystal's structure and ground state.", "The magnetic order is undecided, since the lowest states are too close to rank with confidence."]}, "run_times": {"this_property": ["r²SCAN+rVV10 single point with band energies, 5 runs (58 atoms, 72 k-points, spin-polarised): from 1.7 min (bands at 30 k-points) to 5.5 min (bands at 320 k-points) on 16 vCPUs (AMD EPYC), summing to 19 min.", "BoltzTraP2, band interpolation and Boltzmann transport (58 atoms, 10 bands, 458 irreducible k-points): 4 s on 4 vCPUs (AMD EPYC).", "Together these used 5.1 vCPU-hours."]}}